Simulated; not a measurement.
{"formula": "Ba2CaRuO6", "space_group": "Fm-3m", "property": "magnetocrystalline anisotropy and orbital moments", "method": {"name": "r²SCAN with spin–orbit coupling, by second variation with a local stand-in for r²SCAN's exchange–correlation kernel in the spins' response", "program": "dft", "known_error": "On 20 ferromagnetic metals in our tests, given their measured structures and orders, it had the measured easy direction for 15 and the anisotropy constant within a factor of two for 10, but another order can reverse its sign."}, "notes": ["These values belong to the calculated collinear order, which may well not be the real one, and another order would have others.", "The finest k-mesh has 2,744 points, with 89 empty bands and a smearing of 0.1 eV.", "By its cubic symmetry the crystal has no anisotropy of second order.", "The remaining notes are on the crystal's structure and ground state.", "Without a U, r²SCAN can turn an insulating oxide or halide with moments into a metal.", "r²SCAN can give a metal moments that are too large, or that the real one lacks, and can choose the wrong order."], "caution": "The crystal's structure or ground state is in some doubt; see the notes after the results.", "values": {"anisotropy_constant_MJ_per_m3": null}, "structure": {"cell": {"a": 8.343}, "sites": [["Ba", "8c", 0.25, 0.25, 0.25], ["Ca", "4a", 0, 0, 0], ["Ru", "4b", 0.5, 0.5, 0.5], ["O", "24e", 0.2707, 0, 0]], "relaxed_in": "r²SCAN", "starting_structure": "a calculated one from the Open Quantum Materials Database"}, "ground_state": {"method": "r²SCAN", "program": "dft", "energy_above_hull_meV_per_atom": 0, "magnetic_order": "ferromagnetic"}, "notes_on_the_results": {"notes": ["The cell in which it was calculated lacks the crystal's cubic symmetry, so the constant below is only that cell's error, and isn't given as a value.", "None of the figures below is given as a value, since it is an oxide or a halide that comes out as a metal, which is often false and then spoils the anisotropy.", "Spin–orbit coupling is added to the collinear state by second variation. In r²SCAN the spin moments within atomic spheres are Ru 1.07, O 0.07 μB. The net spin moment gives μ₀M = 0.16 T.", "The easy axis comes out as c. Spins at right angles to it, along [110], cost 0.0001 meV per magnetic atom more, so K = 0.0001 MJ/m³, to within about 0.0084 from the k-points and their smearing.", "Orbital moments within atomic spheres, in second variation, with the spins along c and then along [110], and positive where parallel to the atom's spin: Ru −0.066 and −0.066; O −0.003 and −0.003 μB.", "The remaining notes are on the crystal's structure and ground state.", "The crystal's relaxation began in space group I4/m with 10 atoms in the primitive cell, and ended within 0.03 Å of the higher symmetry of space group Fm-3m.", "The Ru ions lie on a symmetry axis and, by a rough count from the net moment, may have their d level partly filled. Uniform strains that split it led to no clearly lower state, but no run started from a Jahn–Teller distortion that alternates from ion to ion. So r²SCAN could have missed a gap that needs such a distortion, or an order of the orbitals or charges.", "The ground state leaves out spin–orbit coupling, which is strong on Ru, and can change or remove the moments, and with them the order and any gap."]}, "run_times": {"this_property": ["r²SCAN single point with force-theorem magnetic anisotropy, 2 runs (10 atoms, 7×7×7 k-mesh, spin-polarised): 64 s and 80 s (14×14×14 k-mesh for the non-self-consistent bands) on 16 vCPUs (AMD EPYC).", "pymatgen, Ewald sums of magnetic dipoles: 2 s on 4 vCPUs (AMD EPYC).", "Together these used 39 vCPU-minutes."]}}